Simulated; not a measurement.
{"formula": "Fr3AlF6", "space_group": "Fm-3m", "property": "refractive index and optical absorption", "method": {"name": "r²SCAN by independent particles, moved to HSE06's gap, without excitons, local fields, phonons or spin–orbit coupling", "program": "dft", "known_error": "In our tests on 54 crystals with direct gaps over 1.2 eV, it missed the refractive index measured below the gap by 3% on average, while Abbe numbers were about a quarter too high, and absorption near the edge was often only half the measured."}, "notes": ["The onsets rest on HSE06's gap, which is too narrow in such halides, and leave out excitons, which lower a real edge and so take back part of that error. In our tests on five, that gap lay from 1.5 eV under the measured edge of absorption to 0.3 above it.", "The remaining notes are on the crystal's structure and ground state.", "Nearly all the compounds of Fr from which the hull is built are copies of like elements' compounds, so a missing competing phase is likelier than usual.", "The gap of a halide in r²SCAN is typically 25 to 35% too narrow, by our tests."], "caution": "Some of these results are doubtful; see the notes after them.", "structure": {"cell": {"a": 9.436}, "sites": [["Fr", "4a", 0, 0, 0], ["Fr", "8c", 0.25, 0.25, 0.25], ["Al", "4b", 0.5, 0.5, 0.5], ["F", "24e", 0.3069, 0, 0]], "relaxed_in": "r²SCAN", "starting_structure": "a guess, made by putting other elements into another crystal's structure, with its cell estimated from like compounds, by learned potentials and a fit to DFT's volumes"}, "values": {"refractive_index_at_long_wavelengths": 1.55, "electronic_permittivity": 2.39, "refractive_index_at_589_nm": 1.56, "abbe_number": 85, "onset_of_direct_absorption_at_1_per_μm_eV": 8.14, "onset_above_band_gap_eV": 0.39, "onset_of_direct_absorption_at_10_per_μm_eV": 9.15, "direct_absorption_at_589_nm_per_μm": 0, "efficiency_of_an_ideal_solar_cell_0.5_μm_thick_by_direct_absorption_percent": 0.0}, "ground_state": {"method": "r²SCAN", "program": "dft", "energy_above_hull_meV_per_atom": 0, "magnetic_order": "none"}, "notes_on_the_results": {"notes": ["Every transition is moved up by 1.17 eV, which makes the least direct gap 7.80 eV, as in HSE06. The band gap in HSE06 is 7.75 eV, and without phonons nothing is absorbed between the two.", "The transition across r²SCAN's least direct gap, at Γ, is forbidden or nearly so: its Kane energy 2|p|²/m is under 0.01 eV. The first transition at that point whose mean Kane energy is 1 eV or more lies 0.34 eV higher.", "Direct absorption that is under 1 per μm, but can still matter in a thick piece, begins at the least direct gap of 7.80 eV.", "Up to 15 eV, the mean ε₂, smoothed by 0.1 eV, has peaks of 2.6 at 11.2 eV, 3.2 at 13.2 eV and 5.4 at 14.1 eV.", "Spin–orbit coupling, which is left out, narrows the least direct gap by 0.10 eV, and may move the onsets by as much."]}, "run_times": {"this_property": ["HSE06 single point with band energies (10 atoms, 3×3×3 k-mesh, bands at 3 k-points): 12 s on 16 vCPUs (Intel Xeon).", "r²SCAN single point with independent-particle optics, 2 runs (10 atoms, 5×5×5 k-mesh): 13 s (1 k-point for the optics, 29 empty bands) and 1.7 min (47 empty bands, k·p interpolation between the k-points) on 4 vCPUs (Intel Xeon).", "Together these used 11 vCPU-minutes."]}}